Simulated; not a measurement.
{"formula": "Sc2Ti2N3", "space_group": "C2/m", "property": "phonon-limited electrical resistivity", "method": {"name": "Harmonic phonons and their coupling to the electrons by linear response in r²SCAN, without spin–orbit coupling, and then the Boltzmann equation, whose result our own script scales to the converged plasma energy", "program": "dft", "known_error": "In our tests it gave 0.35 to 1.6 times the measured resistivities of 37 compounds, and typically 0.85 times."}, "notes": ["The mesh of phonons stands for a supercell 12 Å wide. The electrons' smearing of 0.4 eV, with which the phonons were calculated, can hide a weak charge-density wave. For the sums over the Fermi surface, the phonons and their coupling were interpolated onto a much denser mesh.", "The resistivity that is given without an axis is the inverse of the conductivity's mean over directions, the mean free path is a mean too, and the plasma energy a root mean square.", "In our tests on 20 superconductors, λ in r²SCAN was typically 1.5 times the value inferred from experiment."], "caution": "Some of these results are doubtful; see the notes after them.", "structure": {"cell": {"a": 10.532, "b": 3.128, "c": 5.279, "beta": 105.12}, "sites": [["Sc", "4i", 0.3814, 0, 0.143], ["Ti", "4i", 0.1427, 0, 0.3505], ["N", "2a", 0, 0, 0], ["N", "4i", 0.2488, 0, 0.7427]], "relaxed_in": "r²SCAN", "starting_structure": "a calculated one from the Alexandria database"}, "values": {"resistivity_300K_microohm_cm": 44, "principal_resistivity_300K_microohm_cm": [34, 45, 62], "directions_of_principal_resistivity": ["along b", "at 21° to a", "at 6° to c"], "resistivity_rise_300K_percent_per_K": 0.48, "resistivity_77K_microohm_cm": 1.9, "resistivity_of_8nm_wire_along_best_of_three_axes_300K_microohm_cm": 54, "current_weighted_mean_free_path_300K_nm": 5.7, "drude_lifetime_300K_fs": 16, "electronic_thermal_conductivity_by_wiedemann_franz_300K_W_per_m_K": 17, "plasma_energy_eV": 2.7, "principal_plasma_energy_eV": [2.2, 2.6, 3.0], "directions_of_principal_plasma_energy": ["at 3° to c", "at 12° to a", "along b"], "root_mean_square_fermi_speed_1e6_m_per_s": 0.28, "states_of_both_spins_at_fermi_level_per_eV_per_atom": 0.41, "electron_phonon_coupling_lambda": 0.34, "transport_electron_phonon_coupling": 0.37, "phonon_energy_below_which_half_of_the_transport_coupling_lies_meV": 40, "phonon_energy_below_which_half_of_the_resistivity_at_77K_lies_meV": 28}, "ground_state": {"method": "r²SCAN", "program": "dft", "energy_above_hull_meV_per_atom": 41, "magnetic_order": "none"}, "notes_on_the_results": {"notes": ["The density of states is averaged over much less than 0.1 eV, and a mean over that range differs from it.", "In μΩ cm, the resistivity is 1207 times the transport coupling, λ_tr, over the square of the plasma energy in eV, times 0.79 for how fully 300 K excites the phonons, and times 0.88 for the rest: the current favours the states that scatter least, and the bands change within kT of the Fermi level. The rise with temperature and the value at 77 K are by Ziman's formula, which at 77 K lay 10 to 80% above the full Boltzmann equation in our tests.", "The wire is a square one along b, the best of three directions at right angles, whose walls scatter every electron diffusely. Wires in other directions may differ: in our two tests on cubic metals, they gave up to 7% more in NiAl, and about twice as much in ReO₃.", "The mean free path isn't scaled to the converged plasma energy, and its convergence with the mesh for the Fermi surface wasn't checked. With an eighth of the points on the mesh for the Fermi surface, the resistivity comes out 2% lower, and changes by up to 3% along single directions, and the wire's differs by 3%. The full mesh's density of states is within 3% of the converged one. The phonons' own mesh wasn't refined. At q = (0, 0, 0.5), q = (0.5, 0.5, 0) and q = (1, 0, −0.5) in the reciprocal axes of the cell that is given, where a distortion would double the primitive cell, the phonons are merely interpolated, so an instability there could be missed."]}, "run_times": {"this_property": ["r²SCAN single point (7 atoms, 120 k-points): 3 s on 4 vCPUs (AMD EPYC 9R45).", "r²SCAN single point (7 atoms, 1,024 k-points): 4 s on 16 vCPUs (AMD EPYC).", "r²SCAN relaxation (7 atoms, 432 k-points, 3 steps): 9 s on 4 vCPUs (Intel Xeon 6975P-C).", "r²SCAN DFPT electron–phonon coupling with its ground state, Boltzmann resistivity and Eliashberg equations (7 atoms, 432 k-points, 16-point q-mesh, 8,192-point fine k- and q-mesh): 2.0 h on 60 vCPUs (Intel Xeon).", "Together these used 122 vCPU-hours."]}}